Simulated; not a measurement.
{"what": "Decomposition of Nb(CH3)3Cl2 in the gas", "formula": "NbC3H9Cl2", "about": "The first step by which one uncharged molecule falls into two, in the gas, which competes with atomic layer deposition. Routes of several steps, chains of radicals, reactions between molecules and those on surfaces weren't searched, and any of them can be far faster. The molecule is a precursor, a co-reactant or a possible by-product of a cycle that deposits a conductor, and may never have been made. Formulas show which atoms are joined, and no multiple bonds.", "method": {"program": "The DFT code, in Gaussian basis sets, with all electrons and scalar relativity (X2C), but for the values that are marked as in plane waves.", "search": "The learned potential OrbMol-v2 searched each species' shapes, conformers and spins. It also ranked the breaking of every bond outside a ring, and the usual eliminations, in which an atom or group moves through a ring of up to six to another that then leaves. It sought the saddles of up to six with low products. DFT followed the loss of each ligand from a metal, and what the potential found likeliest of the rest. Retro-ene steps, those that break two bonds of a ring, and most within one alkyl group weren't searched.", "structures": "The lowest few forms of each low spin, and the saddles, were relaxed in PBE0-D3(BJ), which also gave the harmonic vibrations. That used x2c-TZVPPall on C and H, and the energies' basis on other atoms.", "energies": "Single points on those structures, each with a search for lower electronic states, in x2c-TZVPPall (quadruple zeta from K on) with added diffuse functions, and with no counterpoise correction. Open shells are unrestricted, and so is a singlet where that lowers it. Each species has the spin that is lowest in ωB97M-V, which is the main method, and a saddle has the molecule's. ωB97M(2) is a double hybrid, which can fail badly for a partly filled d shell.", "CCSD(T)": "On restricted Hartree–Fock orbitals, in x2c-TZVPPall, plus MP2's change on going to x2c-QZVPPall with added diffuse functions. Hf to Hg instead have cc-pwCVTZ-PP and cc-pwCVQZ-PP, with core potentials. The valence is correlated, with any shells just under it. It isn't extrapolated to a complete basis.", "plane_waves": "Four functionals that are used on metals' surfaces are shown for comparison, and enter no rate. They are PAW single points on the same structures and spins, with 10 Å or more between periodic images, and cutoffs centred on 510 or 570 eV. RPBE has no dispersion, and optB88-vdW is close kin to rev-vdW-DF2, so their agreement shows little.", "thermal_terms": "An ideal gas of rigid rotors with unscaled harmonic vibrations, in one conformer. The entropy of modes under about 100 cm⁻¹ is damped by Grimme's formula. All the methods share these terms, and the spin–orbit shift.", "charges_and_bond_orders": "Intrinsic charges come from the DFT code's own form of intrinsic atomic orbitals, and bond orders are Wiberg–Mayer indices in similar orbitals.", "rates": "A channel with a saddle has transition-state theory's rate, with no tunnelling. One without is a rough ceiling, as no path was calculated: the equilibrium constant, times the rate at which its products would rejoin at every collision of hard spheres 5 Å across. That ceiling and kT/h cap every channel. A barrier to rejoining, a change of spin or the need to line up can make the real rate lower by powers of ten. Each is then slowed to 100 Pa of N2 by Lindemann and Hinshelwood's formula, with strong collisions and harmonic states. They're forward rates alone, and an error of 10 kJ/mol changes one 8-fold at 300 °C. The shared entropies' error can be tenfold too, and isn't in the spread."}, "check_against_measurements": "On 30 measured transition metals' bond enthalpies (nearly all to F, Cl or methyl, and none of them to Zr or Hf), ωB97M-V is off by a mean of 18 kJ/mol (4.8%), and passes the marks that were set beforehand. A check on 9 measured activation energies (of β-hydride elimination from alkyls of B, Al and Ga, and of the decay of SiH4, Si2H6 and GeH4) missed its marks, as only 5 gave a saddle in PBE0. With ωB97M-V added for such saddles, 9 of the same cases give one, and ωB97M-V is off by a mean of 10 kJ/mol (6.3%), and most on Si2H6, whose saddle lies under its products. Its changes between like molecules are 83% off, and too few are clear for a verdict. Those had too few cases like this molecule's fastest channel to check it. Against 5 measured rates of silanes' and aluminium alkyls' eliminations at high pressure, the rates were off by a mean factor of 18.1 in ωB97M-V, 19.8 in PBE0-D3(BJ) and 86.0 in r²SCAN-D4. As free-energy barriers, in ωB97M-V, 8 differences between them of over 0.2 eV (0.68 on average) were 29% off, and 100% had the right sign. So ωB97M-V missed our pass mark (tenfold, with differences under 50% off and 85% right in sign). No transition metal's rate was checked, nor the slowing at low pressure.", "searched": {"starts_of_the_molecule": 20, "channels_ranked_by_the_learned_potential": 8, "saddles_sought": 3, "saddles_that_it_found": 2}, "doubts": ["The total lacks Nb(CH3)3Cl2 → Nb(CH3)Cl2 + C2H6, which has no rate but may be faster."], "channels": [{"reaction": "Nb(CH3)3Cl2 → Nb(CH3)2Cl2 + CH3", "how": "a ligand leaves the metal", "products_less_the_molecule": {"enthalpy_at_298_K_kJ_per_mol": {"ωB97M-V": 188.7, "PBE0-D3(BJ)": 189.3, "r²SCAN-D4": 188.3, "ωB97M(2)": 199.1, "CCSD(T)": 196.8}, "agreement": "They agree on its sign, and span 11 kJ/mol, or 6% of ωB97M-V's.", "the_same_in_plane_waves": {"rev-vdW-DF2": 213.6, "r²SCAN+rVV10": 191.5, "optB88-vdW": 209.9, "RPBE": 169.7}, "spin–orbit_shift_within_those_kJ_per_mol (self-consistent two-component PBE0's)": -0.1, "PBE0-D3(BJ)_entropy_at_298_K_and_1_bar_J_per_mol_K": 177}, "ceiling_on_the_forward_rate_at_300_°C": {"log10_per_s_in_100_Pa_of_N2": {"ωB97M-V": 2.0, "PBE0-D3(BJ)": 2.0, "r²SCAN-D4": 2.1, "ωB97M(2)": 1.2, "CCSD(T)": 1.4}, "in_ωB97M-V": {"at_high_pressure": {"log10_per_s": 2.1, "Arrhenius_energy_kJ_per_mol": 188, "log10_of_the_prefactor_per_s": 19.3}, "log10_of_the_share_of_10_Pa_of_this_reactant_that_this_step_alone_would_split_at_equilibrium": -1.9}}}, {"reaction": "Nb(CH3)3Cl2 → Nb(CH2)(CH3)Cl2 + CH4", "how": "H moves from C to C through a ring of 4 atoms, and the bond between that C and Nb breaks", "products_less_the_molecule": {"enthalpy_at_298_K_kJ_per_mol": {"ωB97M-V": 35.5, "PBE0-D3(BJ)": 40.8, "r²SCAN-D4": 40.1, "ωB97M(2)": 23.8, "CCSD(T)": 21.1}, "agreement": "They agree on its sign, and span 20 kJ/mol, or 56% of ωB97M-V's.", "the_same_in_plane_waves": {"rev-vdW-DF2": 31.9, "r²SCAN+rVV10": 44.1, "optB88-vdW": 33.8, "RPBE": 2.4}, "PBE0-D3(BJ)_entropy_at_298_K_and_1_bar_J_per_mol_K": 156}, "saddle": {"notes": "It's the lowest of 16 tries with the learned potential, refined in PBE0-D3(BJ). Only the potential's own saddle, which lies close by, was followed downhill to both sides.", "over_the_molecule": {"enthalpy_at_298_K_kJ_per_mol": {"ωB97M-V": 151.3, "PBE0-D3(BJ)": 140.4, "r²SCAN-D4": 140.4, "ωB97M(2)": 141.0, "CCSD(T)": 137.4}, "agreement": "They agree on its sign, and span 14 kJ/mol, or 9% of ωB97M-V's.", "the_same_in_plane_waves": {"rev-vdW-DF2": 130.8, "r²SCAN+rVV10": 140.1, "optB88-vdW": 137.7, "RPBE": 136.2}, "spin–orbit_shift_within_those_kJ_per_mol (self-consistent two-component PBE0's)": 0.1, "PBE0-D3(BJ)_entropy_at_298_K_and_1_bar_J_per_mol_K": -2}, "in_PBE0-D3(BJ)": {"imaginary_wavenumber_cm⁻¹": 1239, "breaking": [{"bond": "C–H", "length_Å": 1.465, "PBE0_order": 0.39}, {"bond": "Nb–C", "length_Å": 2.388, "PBE0_order": 0.51}], "forming": [{"bond": "C–H", "length_Å": 1.495, "PBE0_order": 0.37}], "atoms_Å": "Nb 0.000 0.000 0.000; C -0.028 0.190 -1.923; H -0.085 -0.330 -2.873; H 1.255 -0.223 -1.348; H -0.005 1.289 -2.015; C 2.208 -0.832 -0.370; H 3.006 -0.265 -0.851; H 2.206 -1.858 -0.739; H 2.421 -0.855 0.699; C 1.207 1.638 0.736; H 2.174 1.714 0.241; H 1.365 1.479 1.807; H 0.655 2.573 0.614; Cl -1.792 1.020 1.080; Cl -0.276 -2.099 0.908"}}, "forward_rate_at_300_°C": {"log10_per_s_in_100_Pa_of_N2": {"ωB97M-V": -0.6, "PBE0-D3(BJ)": 0.4, "r²SCAN-D4": 0.4, "ωB97M(2)": 0.4, "CCSD(T)": 0.7}, "in_ωB97M-V": {"at_high_pressure": {"log10_per_s": -0.6, "Arrhenius_energy_kJ_per_mol": 160, "log10_of_the_prefactor_per_s": 14.0}, "log10_of_the_share_of_10_Pa_of_this_reactant_that_this_step_alone_would_split_at_equilibrium": 0.0}}}, {"reaction": "Nb(CH3)3Cl2 → Nb(CH3)3Cl + Cl", "how": "a ligand leaves the metal", "products_less_the_molecule": {"enthalpy_at_298_K_kJ_per_mol": {"ωB97M-V": 365.3, "PBE0-D3(BJ)": 370.7, "r²SCAN-D4": 388.3, "ωB97M(2)": 378.0, "CCSD(T)": 374.8}, "agreement": "They agree on its sign, and span 23 kJ/mol, or 6% of ωB97M-V's.", "the_same_in_plane_waves": {"rev-vdW-DF2": 395.8, "r²SCAN+rVV10": 391.2, "optB88-vdW": 392.6, "RPBE": 349.7}, "spin–orbit_shift_within_those_kJ_per_mol (self-consistent two-component PBE0's)": -3.7, "PBE0-D3(BJ)_entropy_at_298_K_and_1_bar_J_per_mol_K": 155}, "ceiling_on_the_forward_rate_at_300_°C": {"log10_per_s_in_100_Pa_of_N2": {"ωB97M-V": -15.2, "PBE0-D3(BJ)": -15.7, "r²SCAN-D4": -17.3, "ωB97M(2)": -16.4, "CCSD(T)": -16.1}, "in_ωB97M-V": {"at_high_pressure": {"log10_per_s": -15.2, "Arrhenius_energy_kJ_per_mol": 367, "log10_of_the_prefactor_per_s": 18.2}, "log10_of_the_share_of_10_Pa_of_this_reactant_that_this_step_alone_would_split_at_equilibrium": -10.5}}}, {"reaction": "Nb(CH3)3Cl2 → Nb(CH3)Cl2 + C2H6", "how": "an elimination", "products_less_the_molecule": {"enthalpy_at_298_K_kJ_per_mol": {"ωB97M-V": 69.7, "PBE0-D3(BJ)": 75.3, "r²SCAN-D4": 96.0, "ωB97M(2)": 76.8, "CCSD(T)": 82.7}, "agreement": "They agree on its sign, and span 26 kJ/mol, or 38% of ωB97M-V's.", "the_same_in_plane_waves": {"rev-vdW-DF2": 111.5, "r²SCAN+rVV10": 99.9, "optB88-vdW": 112.8, "RPBE": 63.8}, "spin–orbit_shift_within_those_kJ_per_mol (self-consistent two-component PBE0's)": -0.3, "PBE0-D3(BJ)_entropy_at_298_K_and_1_bar_J_per_mol_K": 170}, "spin": "Reaching the products' lowest spins needs a change of spin, whose crossing wasn't calculated.", "saddle": "In 48 tries the learned potential found no saddle that joins these, which doesn't show that there is none. It has no rate."}], "these_channels_together": {"conditions": "10 Pa of the vapour in 100 Pa of N2. In ωB97M-V at 300 °C the fastest is Nb(CH3)3Cl2 → Nb(CH3)2Cl2 + CH3, which has only a ceiling. It's for single molecules, with no oligomer counted.", "fastest_of_them_at_300_°C": "the same in every method", "log10_of_the_ceiling_on_the_forward_rate_per_s": {"100 °C": {"ωB97M-V": -7.1, "PBE0-D3(BJ)": -6.6, "r²SCAN-D4": -6.6, "ωB97M(2)": -6.8, "CCSD(T)": -6.3}, "200 °C": {"ωB97M-V": -1.5, "PBE0-D3(BJ)": -1.5, "r²SCAN-D4": -1.4, "ωB97M(2)": -2.3, "CCSD(T)": -1.9}, "300 °C": {"ωB97M-V": 2.0, "PBE0-D3(BJ)": 2.0, "r²SCAN-D4": 2.1, "ωB97M(2)": 1.2, "CCSD(T)": 1.4}, "400 °C": {"ωB97M-V": 4.1, "PBE0-D3(BJ)": 4.1, "r²SCAN-D4": 4.1, "ωB97M(2)": 3.6, "CCSD(T)": 3.7}}, "spread_across_methods_in_powers_of_ten": {"100 °C": 0.7, "200 °C": 0.8, "300 °C": 0.9, "400 °C": 0.5}, "°C_at_which_the_ceiling_on_the_forward_rate_reaches_0.01_per_s": {"ωB97M-V": 190, "PBE0-D3(BJ)": 190, "r²SCAN-D4": 185, "ωB97M(2)": 205, "CCSD(T)": 200}, "°C_at_which_Nb(CH3)3Cl2 → Nb(CH3)2Cl2 + CH3_alone_would_split_1%_of_10_Pa_of_its_reactant_at_equilibrium": {"ωB97M-V": 295, "PBE0-D3(BJ)": 295, "r²SCAN-D4": 295, "ωB97M(2)": 325, "CCSD(T)": 320}}, "species": [{"species": "Nb(CH3)3Cl2", "spin_in_ωB97M-V": "singlet", "in_PBE0-D3(BJ)": {"ligands": [{"ligand": "CH3", "count": 3, "distances_Å": {"Nb–C": [2.135]}, "summed_bond_order": 0.97, "intrinsic_charge_e": -0.22}, {"ligand": "Cl", "count": 2, "distances_Å": {"Nb–Cl": [2.323]}, "summed_bond_order": 0.9, "intrinsic_charge_e": -0.37}], "centre's_charge_e": {"intrinsic": 1.41, "Bader": 2.23}, "dipole_moment_D": 0.04, "highest_filled_level_eV": -8.29, "orbital_gap_eV": 5.45, "zero_point_energy_kJ_per_mol": 283.8, "entropy_at_298_K_J_per_mol_K": 427, "atoms_Å": "Nb 0.000 0.000 0.000; C 2.044 0.301 0.539; H 2.243 1.377 0.536; H 2.681 -0.169 -0.216; H 2.267 -0.112 1.522; C -1.455 1.493 0.464; H -1.556 2.224 -0.337; H -2.415 0.999 0.639; H -1.152 1.994 1.388; C -0.579 -1.756 -1.065; H -1.404 -1.497 -1.736; H 0.267 -2.092 -1.672; H -0.889 -2.553 -0.390; Cl 0.457 1.014 -2.039; Cl -0.456 -1.002 2.042"}}, {"species": "Nb(CH3)2Cl2", "spin_in_ωB97M-V": "doublet", "spins_relaxed_in_DFT": ["doublet"], "in_PBE0-D3(BJ)": {"ligands": [{"ligand": "CH3", "count": 2, "distances_Å": {"Nb–C": [2.122]}, "summed_bond_order": 0.96, "intrinsic_charge_e": -0.27}, {"ligand": "Cl", "count": 2, "distances_Å": {"Nb–Cl": [2.287]}, "summed_bond_order": 0.99, "intrinsic_charge_e": -0.35}], "centre's_charge_e": {"intrinsic": 1.24, "Bader": 1.99}, "atoms_Å": "Nb 0.000 0.000 0.000; C 1.708 0.804 0.968; H 2.594 0.259 0.627; H 1.654 0.749 2.060; H 1.820 1.853 0.670; C 0.214 0.159 -2.105; H -0.644 -0.238 -2.658; H 0.351 1.213 -2.370; H 1.115 -0.386 -2.407; Cl 0.124 -2.246 0.414; Cl -1.675 1.472 0.506"}}, {"species": "CH3", "spin_in_ωB97M-V": "doublet", "in_PBE0-D3(BJ)": {"bond_lengths_Å": {"C–H": [1.08]}, "atoms_Å": "C 0.000 0.000 0.000; H 0.208 0.568 0.894; H -0.318 -1.029 0.076; H 0.110 0.460 -0.970"}}, {"species": "Nb(CH3)3Cl", "spin_in_ωB97M-V": "doublet", "spins_relaxed_in_DFT": ["doublet"], "in_PBE0-D3(BJ)": {"ligands": [{"ligand": "CH3", "count": 3, "distances_Å": {"Nb–C": [2.129]}, "summed_bond_order": 0.95, "intrinsic_charge_e": -0.3}, {"ligand": "Cl", "count": 1, "distances_Å": {"Nb–Cl": [2.304]}, "summed_bond_order": 0.96, "intrinsic_charge_e": -0.39}], "centre's_charge_e": {"intrinsic": 1.3, "Bader": 1.97}, "atoms_Å": "Nb 0.000 0.000 0.000; C 1.990 0.735 -0.175; H 1.960 1.298 -1.122; H 2.752 -0.044 -0.272; H 2.288 1.428 0.618; C -1.338 1.652 -0.103; H -1.177 2.276 -0.989; H -2.395 1.373 -0.050; H -1.103 2.257 0.784; C -0.464 -1.112 -1.754; H -0.280 -0.551 -2.676; H 0.229 -1.965 -1.734; H -1.484 -1.507 -1.775; Cl -0.099 -1.206 1.961"}}, {"species": "Cl", "spin_in_ωB97M-V": "doublet"}, {"species": "Nb(CH2)(CH3)Cl2", "spin_in_ωB97M-V": "singlet", "spins_relaxed_in_DFT": ["singlet", "triplet"], "in_PBE0-D3(BJ)": {"ligands": [{"ligand": "CH2", "count": 1, "distances_Å": {"Nb–C": [1.885]}, "summed_bond_order": 1.89, "intrinsic_charge_e": -0.3}, {"ligand": "CH3", "count": 1, "distances_Å": {"Nb–C": [2.138]}, "summed_bond_order": 0.93, "intrinsic_charge_e": -0.26}, {"ligand": "Cl", "count": 2, "distances_Å": {"Nb–Cl": [2.278]}, "summed_bond_order": 0.99, "intrinsic_charge_e": -0.33}], "centre's_charge_e": {"intrinsic": 1.23, "Bader": 2.08}, "atoms_Å": "Nb 0.000 0.000 0.000; C 1.057 0.886 -1.285; H 0.733 1.783 -1.814; H 2.053 0.527 -1.546; C -1.002 -1.397 -1.271; H -0.286 -2.034 -1.797; H -1.662 -2.020 -0.658; H -1.594 -0.872 -2.024; Cl -1.638 1.400 0.741; Cl 1.332 -1.289 1.327"}}, {"species": "CH4", "spin_in_ωB97M-V": "singlet", "in_PBE0-D3(BJ)": {"bond_lengths_Å": {"C–H": [1.09]}, "atoms_Å": "C 0.000 0.000 0.000; H 0.445 -0.873 -0.475; H -1.022 0.125 -0.354; H -0.004 -0.137 1.080; H 0.582 0.885 -0.251"}}, {"species": "Nb(CH3)Cl2", "spin_in_ωB97M-V": "triplet", "spins_relaxed_in_DFT": ["singlet", "triplet"], "other_low_spins'_electronic_energies_over_it_kJ_per_mol": {"broken-symmetry singlet": {"ωB97M-V": 21.1, "PBE0-D3(BJ)": 25.8, "r²SCAN-D4": 19.7, "ωB97M(2)": 26.4}}, "in_PBE0-D3(BJ)": {"ligands": [{"ligand": "CH3", "count": 1, "distances_Å": {"Nb–C": [2.129]}, "summed_bond_order": 0.94, "intrinsic_charge_e": -0.29}, {"ligand": "Cl", "count": 2, "distances_Å": {"Nb–Cl": [2.287]}, "summed_bond_order": 0.99, "intrinsic_charge_e": -0.37}], "centre's_charge_e": {"intrinsic": 1.03, "Bader": 1.64}, "atoms_Å": "Nb 0.000 0.000 0.000; C -1.323 1.352 -0.976; H -1.842 2.016 -0.277; H -2.059 0.845 -1.607; H -0.688 1.971 -1.624; Cl -1.232 -1.337 1.387; Cl 2.189 0.265 -0.597"}}, {"species": "C2H6", "spin_in_ωB97M-V": "singlet", "in_PBE0-D3(BJ)": {"bond_lengths_Å": {"C–H": [1.09], "C–C": [1.52]}, "atoms_Å": "C 0.000 0.000 0.000; H -0.835 0.075 -0.699; H 0.750 -0.650 -0.455; H 0.440 0.995 0.092; C -0.451 -0.534 1.348; H -0.893 -1.528 1.256; H -1.201 0.117 1.803; H 0.384 -0.609 2.047"}}], "relaxed_again_in_plane_waves": {"method": "From the same search, relaxed in rev-vdW-DF2 with the spin held, and with vibrations by finite differences. Its entropy is harmonic, at 1 bar, with softer modes raised to 50 cm⁻¹.", "species": [{"species": "Nb(CH3)3Cl2", "in_rev-vdW-DF2": {"spin": "singlet", "entropy_at_298_K_J_per_mol_K": 450, "wavenumbers_cm⁻¹_(imaginary_as_negative)": "42 46 52 94 95 170 171 191 212 214 324 371 480 498 505 506 622 624 629 654 657 1137 1138 1151 1368 1368 1373 1377 1379 1380 2927 2927 2929 3006 3007 3008 3045 3047 3049"}}]}, "run_times": ["search over shapes, conformers and spins, with the learned potential OrbMol-v2, 8 runs (4 to 15 atoms): 13 to 97 s each on 4 vCPUs (AMD EPYC, Intel Xeon).", "rev-vdW-DF2 relaxations and vibrations in plane waves, in the DFT code (15 atoms): 1,025 s on 8 vCPUs (AMD EPYC).", "single points in four functionals in plane waves, in the DFT code, 11 runs (1 to 15 atoms): 52 to 297 s each on 8 vCPUs (AMD EPYC).", "PBE0-D3(BJ) relaxations and vibrations, in the DFT code, 2 runs (14 to 15 atoms): 118 to 228 s each on 8 vCPUs (AMD EPYC).", "single points in four functionals, with PBE0's charges and bond orders, in the DFT code, 3 runs (14 to 15 atoms): 66 to 203 s each on 8 vCPUs (AMD EPYC).", "survey of the ways to fall apart, with the learned potential OrbMol-v2 (15 atoms): 75 s on 4 vCPUs (AMD EPYC).", "PBE0 single points without and with spin–orbit coupling, in the DFT code, 10 runs (2 to 15 atoms): 3 to 162 s each on 4 vCPUs (AMD EPYC).", "CCSD(T) in a triple-zeta basis, and MP2 in a quadruple-zeta one, in the DFT code, 5 runs (10 to 15 atoms): 63 to 846 s each on 16 vCPUs (AMD EPYC).", "PBE0-D3(BJ) relaxations and vibrations, in the DFT code, 7 runs (1 to 11 atoms): 5 to 2,606 s each on 4 vCPUs (AMD EPYC).", "single points in four functionals, with PBE0's charges and bond orders, in the DFT code, 8 runs (1 to 11 atoms): 4 to 345 s each on 4 vCPUs (AMD EPYC).", "CCSD(T) in a triple-zeta basis, and MP2 in a quadruple-zeta one, in the DFT code, 4 runs (1 to 8 atoms): 3 to 8 s each on 4 vCPUs (AMD EPYC).", "search for a saddle point, with the learned potential OrbMol-v2, 3 runs (15 atoms): 140 to 293 s each on 4 vCPUs (AMD EPYC).", "PBE0-D3(BJ) saddle search and vibrations, in the DFT code (15 atoms): 156 s on 8 vCPUs (AMD EPYC).", "CCSD(T) in a triple-zeta basis, and MP2 in a quadruple-zeta one, in the DFT code (7 atoms): 359 s on 8 vCPUs (AMD EPYC)."]}